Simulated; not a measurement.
{"formula": "CePdSb2", "space_group": "P4/nmm", "property": "orbital make-up of the electronic states", "method": {"name": "r²SCAN, with Löwdin's projections of the states", "program": "our DFT code", "known_error": "In our tests on 61 crystals, our DFT code and VASP agreed within 0.05 eV on a centre and 1 point on a share nine times in ten, but another choice of orbitals often changes a share by 10 to 60% of itself, and typically moves a centre by 0.1 eV, or by 0.3 for an early metal's d and 0.7 for a metal's p."}, "notes": ["Our DFT code projects the states on free atoms' orbitals, made orthogonal by Löwdin's method, and our own script averages over energy, so counts and shares are approximate.", "A shell's centre is the mean energy of the middle 80% of its filled states, over all its element's atoms, and its marks are the means around their 10% and 90% points. Its count includes its share of the bonds, so a formally empty shell has one too.", "Energies are from the Fermi level, and states are counted down to −12 eV, or −17 for Ce 5d, Sb 5s and Sb 5p. A shell may have gaps between its marks, so its centre is a mean and needn't be a level. Weight in a distant band can pull a mark far out, and the centre too.", "Densities of states are of both spins, and are converged to about 5%, except beside narrow peaks and in dips. Those at the Fermi level are averaged over about 0.1 eV, so beside a steep edge they take in its tail.", "The rest of the states lies in shells that aren't named, such as most elements' outer s, or in no orbital, as between the atoms. Most metals' empty p shells aren't projected on, so their neighbours' counts and shares take in part of that weight.", "The d shell of Ce is wide enough to take in part of the neighbours' states, so its weight in the filled states and at the Fermi level can be too high.", "These states are calculated without spin–orbit coupling, which would split Ce 4f and Sb 5p.", "The remaining notes are on the crystal's structure and ground state.", "r²SCAN leaves the 4f electron of trivalent Ce at the Fermi level, which can make an insulator a metal. A partly filled 4f shell has several states in r²SCAN, and a calculation can end in one that is up to 0.1 eV per atom above the lowest.", "r²SCAN can give a metal moments that are too large, or that the real one lacks, and can choose the wrong order."], "values": {"filled_shells": {"Ce 5d": {"electrons_per_atom": 2.2, "centre_eV": -2.56, "lower_mark_eV": null, "upper_mark_eV": -0.4}, "Ce 4f": {"electrons_per_atom": 1.2, "centre_eV": -0.43, "lower_mark_eV": -1.7, "upper_mark_eV": -0.1}, "Pd 4d": {"electrons_per_atom": 9.3, "centre_eV": -3.18, "lower_mark_eV": -4.6, "upper_mark_eV": -1.4}, "Sb 5s": {"electrons_per_atom": 1.6, "centre_eV": -9.38, "lower_mark_eV": -10.6, "upper_mark_eV": -4.9}, "Sb 5p": {"electrons_per_atom": 3.4, "centre_eV": -2.8, "lower_mark_eV": -5.2, "upper_mark_eV": -0.7}}, "states_at_the_fermi_level_per_eV_per_atom": 0.76, "mean_states_per_eV_per_atom_in_ranges_from_the_fermi_level": {"−1.5 to 0 eV": 0.78, "−0.3 to 0 eV": 0.9, "0 to 0.3 eV": 0.72, "0 to 1.5 eV": 1.75}, "shares_at_the_fermi_level_percent": {"Ce 4f": 34, "Sb 5p": 30, "Ce 5d": 17, "Pd 4d": 14, "Sb 5s": 1, "the rest": 3}, "states_at_the_fermi_level_per_eV_per_atom_of_its_element": {"Ce 5d": 0.53, "Ce 4f": 1.04, "Pd 4d": 0.42, "Sb 5s": 0.022, "Sb 5p": 0.46}}, "structure": {"origin_choice": 2, "cell": {"a": 4.476, "c": 9.96}, "sites": [["Ce", "2c", 0.25, 0.25, 0.2474], ["Pd", "2a", 0.75, 0.25, 0], ["Sb", "2b", 0.75, 0.25, 0.5], ["Sb", "2c", 0.25, 0.25, 0.8483]], "relaxed_in": "r²SCAN", "starting_structure": "a calculated one from the Materials Project"}, "ground_state": {"method": "r²SCAN", "program": "our DFT code", "energy_above_hull_meV_per_atom": 0, "magnetic_order": "antiferromagnetic"}, "notes_on_the_results": {"notes": ["Part of Ce 5d lies far down, among the s bands, which pull its lower mark down to −8.0 eV, so that isn't given as a value.", "Within 1.5 eV of the Fermi level the density of states, per eV and atom and averaged over about 0.1 eV, is highest (5.72) at +1.45 eV. Within 1.5 eV of the Fermi level it is lowest (0.58) at +1.05 eV."]}, "run_times": {"this_property": ["Our DFT code, r²SCAN single point with density of states (16 atoms, 128 k-points, 840-point k-mesh for the density of states, spin-polarised): 3.3 min on 16 vCPUs (AMD EPYC)."]}}